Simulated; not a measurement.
{"formula": "PmTb3N4", "space_group": "P2/c", "property": "relaxed structure and formation energy", "method": {"name": "r²SCAN", "program": "our DFT code", "known_error": "On compounds of trivalent lanthanides with 4f in the core in our tests, it missed measured volumes by 1.5% and five formation enthalpies by 0.1 eV per atom on average. Its competing phases and elements may have used any of our builds. Put on one zero, their energies agreed within 0.13 meV per atom in nine of ten, but about one magnetic run in fifty ended in another state."}, "notes": ["A learned potential took the relaxation's first steps, and DFT finished it. No distortion of lower symmetry was looked for, except any that an order of spins or orbitals brings, so the crystal may be unstable against one.", "The hull is built from a list of measured and predicted phases of these elements, in the same method. Most of those were relaxed by a learned potential and then loosely by DFT, which in a few left the potential's cell as it was.", "The density takes Pm's mass number as 145.", "A label such as Tb1 counts that element's sites, in the structure's order.", "Our list of phases has no other structure of this formula, so none was compared.", "Pm and Tb are calculated as trivalent, with their 4f electrons held in the core, so those moments and levels are left out. Their PAW files are pslibrary's, regenerated with an added f projector that was set by agreement with VASP.", "Holding 4f in the core leaves false steps in formation energy from one lanthanide to the next. The energy above the hull mostly cancels these steps. A frozen 4f shell overstates the lanthanides' contraction. In our r²SCAN tests against measured cells, insulators' volumes were typically 2% too large with Pr or Nd and 1 to 2% too small with Dy to Tm, against 0.5% too large with Y, La or Lu.", "Promethium has no stable isotope, so this crystal is radioactive."], "caution": "Some of these results are doubtful; see the notes after them.", "structure": {"cell": {"a": 6.089, "b": 7.032, "c": 6.088, "beta": 109.48}, "sites": [["Pm", "2e", 0, 0.1262, 0.25], ["Tb", "2e", 0, 0.6237, 0.25], ["Tb", "2f", 0.5, 0.3761, 0.25], ["Tb", "2f", 0.5, 0.8734, 0.25], ["N", "4g", 0.2514, 0.3782, 0.5036], ["N", "4g", 0.2561, 0.1286, 0.9989]], "relaxed_in": "r²SCAN", "before_relaxation": {"source": "a calculated one from the Alexandria database", "space_group": "P2/c", "cell": {"a": 6.11, "b": 7.06, "c": 6.109, "beta": 109.46}, "sites": [["Pm", "2e", 0, 0.1256, 0.25], ["Tb", "2e", 0, 0.6231, 0.25], ["Tb", "2f", 0.5, 0.3767, 0.25], ["Tb", "2f", 0.5, 0.8744, 0.25], ["N", "4g", 0.2512, 0.3796, 0.5032], ["N", "4g", 0.2558, 0.1265, 0.9992]]}}, "values": {"formation_energy_eV_per_atom": -1.862, "energy_above_hull_meV_per_atom": 10, "band_gap_eV": 0.26, "gap_is_direct": true, "least_direct_gap_eV": 0.26, "density_g_per_cm3": 9.16, "volume_Å3_per_atom": 15.36, "magnetic_order_without_4f_moments": "none", "dimensions_of_bonding": 3, "is_polar": false, "nearest_neighbours_Å": {"Tb–N": 2.45, "Pm–N": 2.51}, "neighbours": {"Pm": "6 N (2 at 2.51 and 4 at 2.52 Å), 10 Tb at 3.50 to 3.53 Å and 2 Pm at 3.52 Å [PmN₆ octahedron]", "Tb1": "6 N (2 at 2.47, 2 at 2.48 and 2 at 2.49 Å), 4 Pm (1 at 3.50, 2 at 3.52 and 1 at 3.53 Å) and 8 Tb at 3.51 Å [TbN₆ octahedron]", "Tb2": "6 N (2 at 2.45, 2 at 2.46 and 2 at 2.50 Å), 10 Tb (1 at 3.50, 8 at 3.51 and 1 at 3.54 Å) and 2 Pm at 3.52 Å [TbN₆ octahedron]", "Tb3": "6 N (2 at 2.45, 2 at 2.48 and 2 at 2.50 Å), 8 Tb at 3.50 to 3.54 Å and 4 Pm (2 at 3.51 and 2 at 3.53 Å) [TbN₆ octahedron]", "N1": "5 Tb at 2.45 to 2.50 Å and 1 Pm at 2.51 Å", "N2": "4 Tb at 2.45 to 2.50 Å and 2 Pm at 2.52 Å"}, "lowest_mixture_of_other_formulas": [{"formula": "TbN", "space_group": "Fm-3m", "share_of_atoms": 0.75, "formation_energy_eV_per_atom": -1.939, "structure_is_from": "the Materials Project"}, {"formula": "PmN", "space_group": "Fm-3m", "share_of_atoms": 0.25, "formation_energy_eV_per_atom": -1.671, "structure_is_from": "the Materials Project"}], "energy_above_that_mixture_meV_per_atom": 10}, "notes_on_the_results": {"notes": ["With a gap as narrow as this crystal's, r²SCAN can put the wrong valley lowest, as it does in Ge.", "Through its 6 N, Pm shares edges with 2 Pm and 10 Tb, and corners with 6 Tb. Through its 6 N, Tb1 shares edges with 4 Pm and 8 Tb, and corners with 6 Tb (Tb–N–Tb 178 to 179°). Through its 6 N, Tb2 shares edges with 2 Pm and 10 Tb, and corners with 4 Pm and 2 Tb (Tb–N–Tb 179°). Through its 6 N, Tb3 shares edges with 4 Pm and 8 Tb, and corners with 2 Pm and 4 Tb (Tb–N–Tb 178 to 179°).", "The formation energy is relative to double hcp Pm, hcp Tb (taken without spin, though weak 5d moments would lower that metal by about 20 meV per atom in r²SCAN with 4f frozen) and N₂ molecules.", "No moments survive from a start with parallel spins.", "The band gap is direct, at Γ.", "In r²SCAN, a gap as narrow as this crystal's is often half the real one, or less."]}, "run_times": {"relaxation_and_ground_state": ["The learned potential PET-OMat, first guess at the structure, which DFT may not use (16 atoms): 8 s on 4 vCPUs (Intel Xeon).", "Our DFT code, r²SCAN single point, 3 runs (16 atoms): from 14 s (48 k-points, light settings) to 36 s (40 k-points, spin-polarised) on 4 vCPUs (Intel Xeon), summing to 73 s.", "Our DFT code, r²SCAN single point, 2 runs (16 atoms): 9 s (160 k-points) and 14 s (192 k-points) on 16 vCPUs (Intel Xeon).", "Our DFT code, r²SCAN relaxation (16 atoms, 72 k-points, 5 steps): 12 s on 16 vCPUs (Intel Xeon).", "Our DFT code, r²SCAN single point with band energies, 2 runs (16 atoms, 5×5×5 k-mesh): 9 s (bands at 23 k-points) and 19 s (bands at 171 k-points) on 16 vCPUs (Intel Xeon).", "Together these used 22 vCPU-minutes."]}}